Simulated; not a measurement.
{"material": "amorphous La₀.₇Al₀.₃O₁.₅ on InSb", "family": "amorphous insulators on silicon, germanium and other cubic channels", "design": {"channel": "InSb", "host": "La", "guest": "Al", "share": 0.3, "nitrogen": 0}, "what": "one periodic stack of amorphous La₀.₇Al₀.₃O₁.₅ and InSb(001), with two interfaces", "formula": "Al21In48La49O117Sb40", "method": "A stack is periodic, with two abrupt interfaces on InSb(001), and has no native oxide, interlayer, hydrogen or fixed charge. Both of the channel's faces end in In. The insulator has just enough extra anions to take the electrons of the faces' cut bonds. The insulator was melted and quenched between the faces by the learned potential PET-MAD, with every mass set to 25 u, under restraints that keep the channel whole, its back bonds free of anions, the anions apart and the film unpolarised. Then r²SCAN relaxed it for up to about eight steps at one k-point, with the channel's inner planes held, and lined up the two sides by the potentials at their atoms. The insulator's edges are medians over 6 cells of the glass alone, which PET-MAD quenched and r²SCAN relaxed. They are from PBE0 with 1/ε∞ of exact exchange, in one snapshot of PET-MAD's zero-point and 300 K vibrations. The channel's edges are HSE06's at r²SCAN's lattice, with the valence edge raised as spin–orbit coupling raises r²SCAN's. The code is our DFT code, but for the channel's lattice and spin–orbit shift and the glass's ε∞, which are VASP's.", "check_against_measurements": {"summary": "This method failed its check, against internal photoemission from one group on 12 channels and photoemission from seven groups on silicon. Between channels, a change in the insulator's conduction edge over the channel's valence edge was 0.68 eV off (root mean square), where 0.5 was allowed and predicting no change gives 0.70. A change of insulator was 0.69 eV off for electrons, against 0.64, and 0.87 for holes, against 0.92. Without silica, both were about twice as far off as predicting no change. Against internal photoemission, the conduction edges of insulators other than silica lay 0.5 eV too low on silicon, on average, and 0.5 eV too high on germanium. Barriers for holes were 0.7 eV too high on average, and Al₂O₃'s and HfO₂'s on silicon 0.9 to 2.3 eV too high. Nine of the alloy channels weren't compared, SiGe among them. The channel's gap, which the barrier for electrons subtracts, is unchecked, as are the density, the permittivity and the bonds.", "properties": {}}, "caveats": ["The potential feels no long-range field, and it sets where the ions near the interface end up, and so the interface's dipole. Melting eight pairs again in r²SCAN moved their mean barriers by up to 0.7 eV, and the standard errors leave that out.", "A stack has a gap if r²SCAN gives it over 0.3 eV at its one k-point. The others are averaged in, and the mean is unsound if they are the majority.", "By our own rule, a cell is partly crystallised if its cations' strongest Bragg peak is over half a perfect crystal's. Glassy ones have 0.15 to 0.4 of it, and some lie between.", "The hybrid's gaps of these glasses can miss those of real films by about 2 eV either way. Silica's is 9.9 eV against a measured 8.9 (Afanas'ev and Stesmans, 2000)."], "caution": "Some of these results are doubtful; see the notes after them.", "this_stack": {"electron_barrier_ev": 3.308, "hole_barrier_ev": 2.181, "r2scan_gap_at_one_k_point_ev": 1.075}, "mean_of_all_stacks": {"electron_barrier_ev": 3.241, "hole_barrier_ev": 2.249, "percent_with_a_gap": 100.0}, "partly_crystallised": false, "strongest_bragg_peak_of_the_cations": 0.133, "mean_atom_of_the_channel_faces": {"bonds_to_insulator_anions": 2.125, "bonds_to_insulator_cations": 0.188, "bonds_along_the_face": 0.0, "share_with_under_four_bonds": 0.188}, "largest_force_left_ev_angstrom": 0.411, "quench_ps": 14.1, "structure_from_learned_potential": {"lattice_angstrom": [[13.113, 0.0, 0.0], [0.0, 13.113, 0.0], [0.0, 0.0, 35.633]], "sites_fractional": [["In", 0.0373, 0.0314, 0.4409], ["In", 0.2219, 0.2491, 0.4639], ["In", 0.982, 0.4593, 0.4678], ["In", 0.266, 0.7424, 0.476], ["In", 0.4674, 0.9746, 0.4521], ["In", 0.7559, 0.2775, 0.4614], ["In", 0.5044, 0.5067, 0.4512], ["In", 0.7024, 0.7201, 0.4603], ["Sb", 0.1159, 0.3747, 0.4134], ["Sb", 0.366, 0.1368, 0.4176], ["Sb", 0.151, 0.8676, 0.4139], ["Sb", 0.3614, 0.6299, 0.4141], ["Sb", 0.6303, 0.3776, 0.4097], ["Sb", 0.8633, 0.1313, 0.4151], ["Sb", 0.6186, 0.8686, 0.412], ["Sb", 0.8778, 0.6255, 0.4251], ["In", 0.9957, 0.248, 0.3672], ["In", 0.2564, 0.0048, 0.3672], ["In", 0.0038, 0.7524, 0.3711], ["In", 0.2471, 0.4995, 0.3677], ["In", 0.4983, 0.2469, 0.368], ["In", 0.7475, 0.9982, 0.3675], ["In", 0.4921, 0.7435, 0.3666], ["In", 0.7612, 0.5108, 0.3689], ["Sb", 0.125, 0.125, 0.322], ["Sb", 0.375, 0.375, 0.322], ["Sb", 0.125, 0.625, 0.322], ["Sb", 0.375, 0.875, 0.322], ["Sb", 0.625, 0.125, 0.322], ["Sb", 0.875, 0.375, 0.322], ["Sb", 0.625, 0.625, 0.322], ["Sb", 0.875, 0.875, 0.322], ["In", 0.0, 0.0, 0.276], ["In", 0.25, 0.25, 0.276], ["In", 0.0, 0.5, 0.276], ["In", 0.25, 0.75, 0.276], ["In", 0.5, 0.0, 0.276], ["In", 0.75, 0.25, 0.276], ["In", 0.5, 0.5, 0.276], ["In", 0.75, 0.75, 0.276], ["Sb", 0.125, 0.375, 0.23], ["Sb", 0.375, 0.125, 0.23], ["Sb", 0.125, 0.875, 0.23], ["Sb", 0.375, 0.625, 0.23], ["Sb", 0.625, 0.375, 0.23], ["Sb", 0.875, 0.125, 0.23], ["Sb", 0.625, 0.875, 0.23], ["Sb", 0.875, 0.625, 0.23], ["In", 0.0, 0.25, 0.184], ["In", 0.25, 0.0, 0.184], ["In", 0.0, 0.75, 0.184], ["In", 0.25, 0.5, 0.184], ["In", 0.5, 0.25, 0.184], ["In", 0.75, 0.0, 0.184], ["In", 0.5, 0.75, 0.184], ["In", 0.75, 0.5, 0.184], ["Sb", 0.125, 0.125, 0.138], ["Sb", 0.375, 0.375, 0.138], ["Sb", 0.125, 0.625, 0.138], ["Sb", 0.375, 0.875, 0.138], ["Sb", 0.625, 0.125, 0.138], ["Sb", 0.875, 0.375, 0.138], ["Sb", 0.625, 0.625, 0.138], ["Sb", 0.875, 0.875, 0.138], ["In", 0.9916, 0.0086, 0.093], ["In", 0.2414, 0.2609, 0.0902], ["In", 0.0016, 0.4919, 0.0885], ["In", 0.2647, 0.7381, 0.0941], ["In", 0.5019, 0.9961, 0.0916], ["In", 0.7496, 0.2543, 0.0917], ["In", 0.5173, 0.4839, 0.0924], ["In", 0.7545, 0.7428, 0.0897], ["Sb", 0.1408, 0.3943, 0.0394], ["Sb", 0.38, 0.133, 0.0491], ["Sb", 0.136, 0.8801, 0.0561], ["Sb", 0.4184, 0.6421, 0.0506], ["Sb", 0.6542, 0.391, 0.0424], ["Sb", 0.8789, 0.1372, 0.0444], ["Sb", 0.6447, 0.8908, 0.0453], ["Sb", 0.855, 0.6, 0.04], ["In", 0.0044, 0.2615, 0.9972], ["In", 0.2133, 0.0351, 0.0101], ["In", 0.0336, 0.7112, 0.029], ["In", 0.35, 0.5154, 0.9964], ["In", 0.5716, 0.2111, 0.0121], ["In", 0.7189, 0.0572, 0.9995], ["In", 0.5453, 0.7596, 0.9966], ["In", 0.8148, 0.4755, 0.9563], ["O", 0.1077, 0.1357, 0.9885], ["La", 0.8517, 0.506, 0.7607], ["La", 0.0898, 0.1103, 0.9216], ["La", 0.9688, 0.1785, 0.5261], ["La", 0.011, 0.6518, 0.5442], ["O", 0.8789, 0.3482, 0.4916], ["O", 0.7534, 0.4428, 0.7018], ["La", 0.2515, 0.4993, 0.5378], ["La", 0.2479, 0.3021, 0.6274], ["La", 0.6501, 0.0945, 0.5391], ["O", 0.6419, 0.6865, 0.5787], ["La", 0.7207, 0.4949, 0.8661], ["Al", 0.0994, 0.6489, 0.6267], ["La", 0.8438, 0.9589, 0.721], ["O", 0.1598, 0.5867, 0.8973], ["La", 0.17, 0.9525, 0.5157], ["La", 0.3148, 0.7071, 0.721], ["O", 0.7952, 0.4251, 0.6227], ["La", 0.1841, 0.4296, 0.9341], ["O", 0.1138, 0.0808, 0.7029], ["O", 0.5806, 0.5444, 0.7334], ["La", 0.3637, 0.9094, 0.9224], ["Al", 0.1018, 0.1181, 0.5967], ["O", 0.8755, 0.1191, 0.707], ["O", 0.561, 0.1474, 0.8328], ["La", 0.7078, 0.2116, 0.7328], ["La", 0.7767, 0.6042, 0.6147], ["La", 0.1464, 0.5026, 0.7736], ["La", 0.3941, 0.0478, 0.6117], ["O", 0.975, 0.8742, 0.6824], ["O", 0.7496, 0.2024, 0.809], ["O", 0.1841, 0.8535, 0.8047], ["O", 0.531, 0.2298, 0.9563], ["La", 0.4429, 0.5128, 0.6293], ["La", 0.5032, 0.3805, 0.9203], ["O", 0.601, 0.613, 0.478], ["O", 0.1642, 0.6728, 0.7542], ["La", 0.8796, 0.7418, 0.9473], ["La", 0.6079, 0.7061, 0.7636], ["O", 0.0803, 0.2495, 0.5882], ["O", 0.1822, 0.4422, 0.8379], ["La", 0.1498, 0.9503, 0.658], ["O", 0.7868, 0.9779, 0.6503], ["La", 0.4815, 0.4487, 0.7774], ["O", 0.8325, 0.6161, 0.8358], ["O", 0.0278, 0.7394, 0.9099], ["Al", 0.4305, 0.9071, 0.5271], ["O", 0.5328, 0.1724, 0.7135], ["O", 0.8515, 0.5973, 0.9195], ["La", 0.4217, 0.1701, 0.7753], ["La", 0.9, 0.8439, 0.6253], ["Al", 0.9403, 0.3415, 0.9169], ["O", 0.4967, 0.9894, 0.783], ["La", 0.6611, 0.0046, 0.8065], ["O", 0.5857, 0.3894, 0.5782], ["O", 0.2662, 0.094, 0.8033], ["O", 0.1718, 0.3969, 0.7175], ["O", 0.9966, 0.4474, 0.8055], ["O", 0.5313, 0.6005, 0.8101], ["O", 0.3353, 0.9381, 0.5597], ["O", 0.7817, 0.6736, 0.7575], ["La", 0.1858, 0.9894, 0.7505], ["Al", 0.6259, 0.4863, 0.6926], ["O", 0.2658, 0.0325, 0.9543], ["La", 0.4494, 0.3106, 0.5358], ["O", 0.5478, 0.3778, 0.6784], ["La", 0.9101, 0.0816, 0.835], ["La", 0.9788, 0.3943, 0.6037], ["Al", 0.1453, 0.6847, 0.9357], ["O", 0.0871, 0.0577, 0.8544], ["O", 0.921, 0.8022, 0.5609], ["La", 0.8591, 0.9048, 0.5168], ["O", 0.6061, 0.3454, 0.8616], ["La", 0.9825, 0.6022, 0.8667], ["La", 0.5927, 0.2602, 0.6217], ["O", 0.9926, 0.7775, 0.7644], ["O", 0.9361, 0.2658, 0.8371], ["O", 0.2046, 0.2531, 0.9186], ["O", 0.4228, 0.2222, 0.6479], ["O", 0.7585, 0.7563, 0.6463], ["O", 0.8209, 0.3856, 0.9041], ["La", 0.6112, 0.8011, 0.8844], ["La", 0.8473, 0.78, 0.8063], ["La", 0.3116, 0.769, 0.6022], ["La", 0.5776, 0.7584, 0.6531], ["O", 0.4773, 0.548, 0.9572], ["La", 0.3418, 0.2022, 0.9552], ["O", 0.0122, 0.0498, 0.6244], ["La", 0.5015, 0.6213, 0.5339], ["O", 0.927, 0.3072, 0.664], ["La", 0.0379, 0.7208, 0.7079], ["O", 0.3247, 0.9111, 0.6397], ["Al", 0.047, 0.3555, 0.8393], ["O", 0.3413, 0.4458, 0.8991], ["Al", 0.6774, 0.9857, 0.6212], ["O", 0.1478, 0.6027, 0.6704], ["La", 0.1126, 0.8725, 0.8714], ["O", 0.7077, 0.8011, 0.5115], ["O", 0.94, 0.9971, 0.9008], ["O", 0.8297, 0.0749, 0.5268], ["La", 0.2985, 0.3034, 0.8574], ["O", 0.3781, 0.6021, 0.5808], ["O", 0.4704, 0.7756, 0.9456], ["O", 0.1072, 0.4094, 0.6448], ["O", 0.6151, 0.5718, 0.654], ["O", 0.1557, 0.7769, 0.5176], ["O", 0.282, 0.3216, 0.5093], ["La", 0.8614, 0.1437, 0.637], ["O", 0.6631, 0.4705, 0.9434], ["O", 0.1171, 0.1335, 0.4783], ["Al", 0.6276, 0.2626, 0.8223], ["O", 0.3299, 0.5213, 0.7419], ["O", 0.2357, 0.7767, 0.9201], ["Al", 0.842, 0.3032, 0.8049], ["O", 0.5462, 0.805, 0.7126], ["O", 0.7342, 0.0397, 0.9428], ["O", 0.5052, 0.8111, 0.5476], ["O", 0.7696, 0.4152, 0.8096], ["O", 0.5593, 0.9589, 0.6423], ["O", 0.6707, 0.2574, 0.5109], ["O", 0.3609, 0.8782, 0.4848], ["O", 0.9638, 0.6578, 0.6281], ["Al", 0.8073, 0.9778, 0.9076], ["O", 0.3814, 0.3134, 0.7265], ["O", 0.5248, 0.9637, 0.8957], ["O", 0.2789, 0.943, 0.8704], ["O", 0.8726, 0.3001, 0.7563], ["O", 0.6836, 0.0309, 0.7386], ["O", 0.3354, 0.3722, 0.973], ["O", 0.3471, 0.0316, 0.7314], ["Al", 0.4265, 0.6777, 0.8221], ["O", 0.3431, 0.3851, 0.5834], ["O", 0.0093, 0.5234, 0.7204], ["O", 0.6942, 0.1129, 0.6042], ["O", 0.4061, 0.6863, 0.6529], ["O", 0.8424, 0.9652, 0.7898], ["La", 0.3615, 0.9081, 0.8168], ["O", 0.224, 0.1103, 0.6174], ["O", 0.143, 0.7777, 0.6234], ["O", 0.3361, 0.6015, 0.844], ["O", 0.1327, 0.5843, 0.5847], ["O", 0.0602, 0.6813, 0.9749], ["Al", 0.8049, 0.3637, 0.6665], ["O", 0.5139, 0.0015, 0.5085], ["O", 0.1939, 0.8388, 0.7089], ["O", 0.5053, 0.1651, 0.5718], ["O", 0.4413, 0.7743, 0.8573], ["O", 0.1381, 0.2568, 0.8308], ["O", 0.0043, 0.9523, 0.4904], ["La", 0.3777, 0.6398, 0.9113], ["O", 0.3341, 0.6323, 0.5082], ["O", 0.0551, 0.1107, 0.7799], ["La", 0.5093, 0.986, 0.7142], ["Al", 0.1419, 0.1299, 0.8177], ["O", 0.5851, 0.2975, 0.7767], ["O", 0.6669, 0.6836, 0.9708], ["O", 0.8683, 0.2696, 0.5722], ["O", 0.6896, 0.9146, 0.578], ["O", 0.3987, 0.7453, 0.7799], ["O", 0.3838, 0.3231, 0.8044], ["Al", 0.4654, 0.2724, 0.6916], ["O", 0.9693, 0.2227, 0.9366], ["O", 0.7492, 0.0326, 0.8668], ["O", 0.8767, 0.5288, 0.561], ["Al", 0.1013, 0.7483, 0.7947], ["O", 0.5873, 0.6212, 0.897], ["Al", 0.102, 0.4805, 0.6862], ["O", 0.0787, 0.5134, 0.5093], ["Al", 0.6409, 0.8048, 0.5549], ["La", 0.7593, 0.3898, 0.5496], ["La", 0.5902, 0.1202, 0.8983], ["O", 0.2499, 0.5904, 0.9588], ["Al", 0.6031, 0.5904, 0.9451], ["O", 0.954, 0.4035, 0.9637], ["Al", 0.305, 0.4164, 0.7126], ["O", 0.006, 0.7754, 0.8356], ["O", 0.0329, 0.3974, 0.8876], ["La", 0.0135, 0.2149, 0.7252], ["O", 0.7292, 0.2512, 0.6667], ["O", 0.0829, 0.0597, 0.5534], ["Al", 0.2127, 0.5648, 0.8524], ["O", 0.4196, 0.2215, 0.898], ["O", 0.4659, 0.4606, 0.5055], ["O", 0.7811, 0.8441, 0.9096], ["O", 0.3264, 0.4298, 0.6647], ["O", 0.1299, 0.6342, 0.823], ["O", 0.6644, 0.8214, 0.8195]]}, "structure_after_r2scan": {"lattice_angstrom": [[13.113, 0.0, 0.0], [0.0, 13.113, 0.0], [0.0, 0.0, 35.633]], "sites_fractional": [["In", 0.0358, 0.0249, 0.4416], ["In", 0.2219, 0.2415, 0.4634], ["In", 0.9796, 0.4544, 0.4683], ["In", 0.2712, 0.7329, 0.4761], ["In", 0.4679, 0.9687, 0.4517], ["In", 0.7568, 0.2675, 0.4615], ["In", 0.5054, 0.5037, 0.4506], ["In", 0.7037, 0.7185, 0.4597], ["Sb", 0.1141, 0.3703, 0.4137], ["Sb", 0.3662, 0.13, 0.4164], ["Sb", 0.1496, 0.8633, 0.4131], ["Sb", 0.3615, 0.6239, 0.4132], ["Sb", 0.6314, 0.3727, 0.4103], ["Sb", 0.8637, 0.126, 0.4143], ["Sb", 0.618, 0.8655, 0.4109], ["Sb", 0.8764, 0.6201, 0.4241], ["In", 0.9937, 0.2459, 0.3673], ["In", 0.2524, 0.0008, 0.3668], ["In", 0.0012, 0.7501, 0.3716], ["In", 0.2431, 0.4955, 0.3678], ["In", 0.498, 0.2461, 0.3682], ["In", 0.7454, 0.9959, 0.3673], ["In", 0.49, 0.7411, 0.3664], ["In", 0.7582, 0.5074, 0.3691], ["Sb", 0.125, 0.125, 0.322], ["Sb", 0.375, 0.375, 0.322], ["Sb", 0.125, 0.625, 0.322], ["Sb", 0.375, 0.875, 0.322], ["Sb", 0.625, 0.125, 0.322], ["Sb", 0.875, 0.375, 0.322], ["Sb", 0.625, 0.625, 0.322], ["Sb", 0.875, 0.875, 0.322], ["In", 0.0, 0.0, 0.276], ["In", 0.25, 0.25, 0.276], ["In", 0.0, 0.5, 0.276], ["In", 0.25, 0.75, 0.276], ["In", 0.5, 0.0, 0.276], ["In", 0.75, 0.25, 0.276], ["In", 0.5, 0.5, 0.276], ["In", 0.75, 0.75, 0.276], ["Sb", 0.125, 0.375, 0.23], ["Sb", 0.375, 0.125, 0.23], ["Sb", 0.125, 0.875, 0.23], ["Sb", 0.375, 0.625, 0.23], ["Sb", 0.625, 0.375, 0.23], ["Sb", 0.875, 0.125, 0.23], ["Sb", 0.625, 0.875, 0.23], ["Sb", 0.875, 0.625, 0.23], ["In", 0.0, 0.25, 0.184], ["In", 0.25, 0.0, 0.184], ["In", 0.0, 0.75, 0.184], ["In", 0.25, 0.5, 0.184], ["In", 0.5, 0.25, 0.184], ["In", 0.75, 0.0, 0.184], ["In", 0.5, 0.75, 0.184], ["In", 0.75, 0.5, 0.184], ["Sb", 0.125, 0.125, 0.138], ["Sb", 0.375, 0.375, 0.138], ["Sb", 0.125, 0.625, 0.138], ["Sb", 0.375, 0.875, 0.138], ["Sb", 0.625, 0.125, 0.138], ["Sb", 0.875, 0.375, 0.138], ["Sb", 0.625, 0.625, 0.138], ["Sb", 0.875, 0.875, 0.138], ["In", 0.9907, 0.0076, 0.093], ["In", 0.2395, 0.2622, 0.0908], ["In", 0.0022, 0.4915, 0.0886], ["In", 0.2594, 0.7433, 0.0938], ["In", 0.5016, 0.9976, 0.0927], ["In", 0.7427, 0.2586, 0.0922], ["In", 0.5102, 0.4922, 0.0931], ["In", 0.7563, 0.7434, 0.0898], ["Sb", 0.1396, 0.3907, 0.0389], ["Sb", 0.3714, 0.1259, 0.0507], ["Sb", 0.1234, 0.8729, 0.0532], ["Sb", 0.4069, 0.6406, 0.0494], ["Sb", 0.6525, 0.4015, 0.0428], ["Sb", 0.8771, 0.1438, 0.0445], ["Sb", 0.6343, 0.8854, 0.0437], ["Sb", 0.8488, 0.5933, 0.0406], ["In", 0.006, 0.2553, 0.9941], ["In", 0.2086, 0.0251, 0.0099], ["In", 0.0342, 0.6921, 0.0284], ["In", 0.3526, 0.4981, 0.9968], ["In", 0.5228, 0.2536, 0.0148], ["In", 0.7479, 0.026, 0.0002], ["In", 0.542, 0.7426, 0.996], ["In", 0.8185, 0.4635, 0.9522], ["O", 0.1093, 0.1315, 0.9887], ["La", 0.8504, 0.4957, 0.7604], ["La", 0.0896, 0.0923, 0.9213], ["La", 0.9686, 0.1761, 0.5268], ["La", 0.0051, 0.6374, 0.5479], ["O", 0.8784, 0.3413, 0.4904], ["O", 0.7523, 0.4321, 0.7014], ["La", 0.2513, 0.4915, 0.5379], ["La", 0.2461, 0.2888, 0.627], ["La", 0.6516, 0.0853, 0.5392], ["O", 0.6469, 0.6747, 0.576], ["La", 0.7178, 0.4868, 0.8633], ["Al", 0.099, 0.6333, 0.6273], ["La", 0.8494, 0.9477, 0.7222], ["O", 0.1674, 0.5701, 0.8967], ["La", 0.1735, 0.942, 0.5163], ["La", 0.3195, 0.6948, 0.7208], ["O", 0.79, 0.4096, 0.6226], ["La", 0.1843, 0.4138, 0.9324], ["O", 0.113, 0.0671, 0.7033], ["O", 0.5807, 0.5295, 0.7341], ["La", 0.3649, 0.8925, 0.9229], ["Al", 0.0995, 0.1048, 0.5957], ["O", 0.8749, 0.1091, 0.7074], ["O", 0.5671, 0.1334, 0.8348], ["La", 0.7082, 0.1978, 0.7334], ["La", 0.7722, 0.5897, 0.6155], ["La", 0.1464, 0.4916, 0.7729], ["La", 0.3933, 0.035, 0.6116], ["O", 0.9749, 0.8617, 0.6825], ["O", 0.7531, 0.1901, 0.8093], ["O", 0.1864, 0.8408, 0.805], ["O", 0.5404, 0.2036, 0.9612], ["La", 0.439, 0.4998, 0.6298], ["La", 0.5076, 0.3635, 0.9197], ["O", 0.5983, 0.6148, 0.4757], ["O", 0.1642, 0.6614, 0.7546], ["La", 0.8912, 0.7313, 0.9446], ["La", 0.6074, 0.6915, 0.7637], ["O", 0.0759, 0.236, 0.5872], ["O", 0.1843, 0.4273, 0.8374], ["La", 0.148, 0.9383, 0.6579], ["O", 0.7866, 0.9641, 0.6505], ["La", 0.4819, 0.4337, 0.7784], ["O", 0.8362, 0.5999, 0.833], ["O", 0.0365, 0.7205, 0.9097], ["Al", 0.4344, 0.8968, 0.526], ["O", 0.5336, 0.1586, 0.713], ["O", 0.8524, 0.5873, 0.9174], ["La", 0.4225, 0.1544, 0.7753], ["La", 0.897, 0.8298, 0.6262], ["Al", 0.9419, 0.3268, 0.9137], ["O", 0.4972, 0.976, 0.7839], ["La", 0.6623, 0.9896, 0.8072], ["O", 0.5827, 0.3787, 0.5784], ["O", 0.2673, 0.0809, 0.8044], ["O", 0.1691, 0.3802, 0.7175], ["O", 0.9976, 0.4383, 0.8067], ["O", 0.5384, 0.585, 0.8118], ["O", 0.3388, 0.9283, 0.5582], ["O", 0.7829, 0.666, 0.7561], ["La", 0.1875, 0.9764, 0.7509], ["Al", 0.6236, 0.4727, 0.6929], ["O", 0.2615, 0.0159, 0.9549], ["La", 0.4513, 0.3021, 0.5362], ["O", 0.5451, 0.3649, 0.679], ["La", 0.9117, 0.0712, 0.8341], ["La", 0.9751, 0.3817, 0.6046], ["Al", 0.1513, 0.6654, 0.9357], ["O", 0.0867, 0.0444, 0.8549], ["O", 0.9253, 0.7919, 0.5622], ["La", 0.8653, 0.8996, 0.5193], ["O", 0.6068, 0.334, 0.8613], ["La", 0.986, 0.5832, 0.8641], ["La", 0.5914, 0.2477, 0.6224], ["O", 0.9968, 0.773, 0.7641], ["O", 0.9382, 0.2564, 0.8375], ["O", 0.207, 0.2364, 0.9187], ["O", 0.4219, 0.2089, 0.6479], ["O", 0.7544, 0.741, 0.6466], ["O", 0.8249, 0.3765, 0.9008], ["La", 0.6115, 0.7858, 0.8849], ["La", 0.849, 0.7669, 0.8054], ["La", 0.3056, 0.7539, 0.6023], ["La", 0.5733, 0.7457, 0.6532], ["O", 0.4787, 0.5321, 0.9587], ["La", 0.3422, 0.183, 0.9542], ["O", 0.0105, 0.0369, 0.6234], ["La", 0.5051, 0.6104, 0.5342], ["O", 0.9254, 0.2965, 0.6641], ["La", 0.0407, 0.7099, 0.7084], ["O", 0.3212, 0.8977, 0.6381], ["Al", 0.0514, 0.3439, 0.8387], ["O", 0.3448, 0.4248, 0.901], ["Al", 0.6775, 0.9723, 0.6213], ["O", 0.1464, 0.5877, 0.6709], ["La", 0.1143, 0.8565, 0.871], ["O", 0.7156, 0.7969, 0.5105], ["O", 0.9474, 0.9714, 0.9055], ["O", 0.8312, 0.0697, 0.5247], ["La", 0.3004, 0.2857, 0.8573], ["O", 0.3803, 0.5931, 0.5796], ["O", 0.4758, 0.761, 0.9439], ["O", 0.1058, 0.3967, 0.6448], ["O", 0.6106, 0.558, 0.6541], ["O", 0.166, 0.7687, 0.5183], ["O", 0.2827, 0.3171, 0.5076], ["La", 0.8607, 0.1303, 0.6381], ["O", 0.6651, 0.4527, 0.945], ["O", 0.1152, 0.1282, 0.4773], ["Al", 0.6303, 0.2489, 0.8227], ["O", 0.3282, 0.5052, 0.7424], ["O", 0.2429, 0.7576, 0.9216], ["Al", 0.844, 0.2925, 0.805], ["O", 0.5374, 0.7879, 0.7126], ["O", 0.7428, 0.0267, 0.9444], ["O", 0.511, 0.8002, 0.5448], ["O", 0.7671, 0.4019, 0.8084], ["O", 0.5592, 0.9434, 0.6421], ["O", 0.6684, 0.2468, 0.5096], ["O", 0.3654, 0.8697, 0.4832], ["O", 0.9631, 0.6362, 0.6252], ["Al", 0.8131, 0.9615, 0.9084], ["O", 0.379, 0.2966, 0.7269], ["O", 0.5273, 0.9478, 0.8954], ["O", 0.2797, 0.9279, 0.8715], ["O", 0.8761, 0.2897, 0.7567], ["O", 0.6844, 0.0153, 0.7392], ["O", 0.3613, 0.3479, 0.9783], ["O", 0.3494, 0.0162, 0.7322], ["Al", 0.4313, 0.6607, 0.823], ["O", 0.3396, 0.3746, 0.5831], ["O", 0.0083, 0.5103, 0.7207], ["O", 0.6932, 0.0998, 0.6046], ["O", 0.4002, 0.6719, 0.6537], ["O", 0.8452, 0.9535, 0.7908], ["La", 0.3645, 0.8922, 0.8172], ["O", 0.2223, 0.098, 0.6159], ["O", 0.1379, 0.7634, 0.6247], ["O", 0.3424, 0.5804, 0.8438], ["O", 0.1386, 0.5745, 0.5849], ["O", 0.0667, 0.6631, 0.9751], ["Al", 0.8025, 0.3506, 0.6667], ["O", 0.5168, 0.9925, 0.5074], ["O", 0.1959, 0.8265, 0.709], ["O", 0.5052, 0.1549, 0.5711], ["O", 0.4416, 0.7562, 0.8586], ["O", 0.1397, 0.2429, 0.8308], ["O", 0.0074, 0.9334, 0.4879], ["La", 0.3808, 0.6223, 0.9111], ["O", 0.3391, 0.6167, 0.5051], ["O", 0.0552, 0.0977, 0.7805], ["La", 0.5126, 0.9716, 0.7147], ["Al", 0.1425, 0.1159, 0.818], ["O", 0.5855, 0.2819, 0.7772], ["O", 0.6644, 0.6638, 0.974], ["O", 0.8651, 0.2604, 0.5714], ["O", 0.6932, 0.9031, 0.5778], ["O", 0.4039, 0.7284, 0.7811], ["O", 0.3866, 0.307, 0.8056], ["Al", 0.4639, 0.2584, 0.6919], ["O", 0.9691, 0.2084, 0.9342], ["O", 0.7565, 0.0202, 0.8687], ["O", 0.8711, 0.5164, 0.5603], ["Al", 0.1035, 0.736, 0.7946], ["O", 0.5884, 0.6028, 0.8983], ["Al", 0.1, 0.4659, 0.6866], ["O", 0.076, 0.504, 0.5099], ["Al", 0.6459, 0.7949, 0.5535], ["La", 0.7543, 0.3799, 0.5498], ["La", 0.5951, 0.1031, 0.8992], ["O", 0.2514, 0.569, 0.959], ["Al", 0.6045, 0.5724, 0.9465], ["O", 0.9569, 0.3901, 0.9609], ["Al", 0.3029, 0.4, 0.7132], ["O", 0.0077, 0.758, 0.8352], ["O", 0.0385, 0.3853, 0.8871], ["La", 0.0155, 0.2047, 0.7255], ["O", 0.7275, 0.2384, 0.6674], ["O", 0.0802, 0.0481, 0.552], ["Al", 0.2172, 0.5495, 0.8514], ["O", 0.4283, 0.207, 0.8998], ["O", 0.4795, 0.449, 0.5041], ["O", 0.7799, 0.8306, 0.9109], ["O", 0.3247, 0.4131, 0.6654], ["O", 0.1362, 0.6223, 0.823], ["O", 0.6658, 0.8076, 0.8198]]}, "definitions": "The barrier for holes is the channel's valence edge less the insulator's, and that for electrons is the insulator's conduction edge less the channel's. By our own rule, the glass's valence edge passes over one filled level for every 20 anions, which in oxides usually puts it 0.2 to 0.7 eV under the highest, and with nitrogen can put it further. Its conduction edge passes over up to as many empty levels that are spread over fewer than ten atoms.", "notes_on_the_results": {"caveats": ["The channel has next to no gap in this calculation, and any that the real one has would lower the barrier for electrons."]}, "run_times": ["r²SCAN and HSE06 on the channel's crystal in our DFT code (8 atoms): 59 s on 16 vCPUs (AMD EPYC).", "melt, quench and vibrations of the glass with PET-MAD, 6 runs (100 atoms): 1,392 to 1,941 s each on 4 vCPUs (AMD EPYC).", "r²SCAN relaxation of the glass in our DFT code, 6 runs (100 atoms): 110 to 1,092 s each on 16 vCPUs (AMD EPYC, Intel Xeon).", "levels of the glass in our DFT code, once with HSE06 and twice with dielectric-dependent PBE0, 6 runs (100 atoms): 223 to 820 s each on 16 vCPUs (AMD EPYC, Intel Xeon).", "melt and quench of the insulator on the channel with PET-MAD, 10 runs (275 atoms): 590 to 1,672 s each on 16 vCPUs (AMD EPYC, Intel Xeon).", "r²SCAN relaxation of the stack in our DFT code, 10 runs (275 atoms): 426 to 1,100 s each on 16 vCPUs (AMD EPYC)."]}